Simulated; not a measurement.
{"series": "Ions by the loss of Me from MMe2(hfac), in the gas", "what_changes": "the central atom, M", "about": "These values are gathered from the members' own records, and the series may have further members that aren't given here. A pair of members is compared in the methods that have both. The methods disagree on it if two put it in opposite orders, each by more than any stated margin, and it's otherwise too close to tell if one is within that margin. Signs are counted likewise. A percentage is null where the mean size is within the margin. Agreement between methods doesn't show that they're right.", "quantities": [{"quantity": "the threshold at 0 K of dissociative attachment, with the electron on what is lost, in eV", "methods_and_checks": ["A threshold is the least energy that an electron has to bring for the parts at rest, with no barrier or resonance calculated, and a negative one means that the step gives out energy. Single points in PySCF, in a triple-zeta basis with diffuse functions (quadruple zeta for CCSD(T)), on ωB97X-D3(BJ) structures, with a shared spin–orbit shift and, unless the value is vertical, zero-point energy. A member may never have been made. Each ion has the lowest form that any start reached. Other isomers weren't searched for, and may lie lower. Thresholds of attachment aren't checked against measurements."], "members": [{"member": "e⁻ + BMe2(hfac) → BMe(hfac) + CH3⁻", "ωB97M-V": 1.63, "PBE0-D3(BJ)": 1.64, "r²SCAN-D4": 1.59, "B2GP-PLYP-D3(BJ)": 1.73}, {"member": "e⁻ + AlMe2(hfac) → AlMe(hfac) + CH3⁻", "ωB97M-V": 2.56, "PBE0-D3(BJ)": 2.58, "r²SCAN-D4": 2.52, "B2GP-PLYP-D3(BJ)": 2.65}, {"member": "e⁻ + GaMe2(hfac) → GaMe(hfac) + CH3⁻", "ωB97M-V": 2.95, "PBE0-D3(BJ)": 2.93, "r²SCAN-D4": 2.89, "B2GP-PLYP-D3(BJ)": 3.05}, {"member": "e⁻ + InMe2(hfac) → InMe(hfac) + CH3⁻", "ωB97M-V": 2.8, "PBE0-D3(BJ)": 2.8, "r²SCAN-D4": 2.66, "B2GP-PLYP-D3(BJ)": 2.81}], "agreement": {"margin": 0.05, "all methods": {"on_each_member's_sign": {"agree": 4, "disagree": 0}, "on_each_pair's_order": {"agree": 6, "disagree": 0}}, "PBE0-D3(BJ) against ωB97M-V": {"on_each_member's_sign": {"agree": 4, "disagree": 0}, "on_each_pair's_order": {"agree": 6, "disagree": 0}, "mean_difference": 0.0025, "mean_absolute_difference_as_percent_of_the_mean_size": 0.5, "mean_absolute_difference_in_changes_between_members_as_percent_of_their_mean_size": 3.1}, "r²SCAN-D4 against ωB97M-V": {"on_each_member's_sign": {"agree": 4, "disagree": 0}, "on_each_pair's_order": {"agree": 6, "disagree": 0}, "mean_difference": -0.07, "mean_absolute_difference_as_percent_of_the_mean_size": 2.8, "mean_absolute_difference_in_changes_between_members_as_percent_of_their_mean_size": 7.6}, "B2GP-PLYP-D3(BJ) against ωB97M-V": {"on_each_member's_sign": {"agree": 4, "disagree": 0}, "on_each_pair's_order": {"agree": 6, "disagree": 0}, "mean_difference": 0.075, "mean_absolute_difference_as_percent_of_the_mean_size": 3.0, "mean_absolute_difference_in_changes_between_members_as_percent_of_their_mean_size": 6.7}}}, {"quantity": "the threshold at 0 K of dissociative ionisation, in eV", "methods_and_checks": ["A threshold is the least energy that an electron has to bring for the parts at rest, with no barrier or resonance calculated, and a negative one means that the step gives out energy. Single points in PySCF, in a triple-zeta basis with diffuse functions (quadruple zeta for CCSD(T)), on ωB97X-D3(BJ) structures, with a shared spin–orbit shift and, unless the value is vertical, zero-point energy. A member may never have been made. Each ion has the lowest form that any start reached. Other isomers weren't searched for, and may lie lower. The check that follows covers only the members that are marked as within it. On 16 measured thresholds of dissociative ionisation (of halomethanes, three hydrides and three carbonyls), ωB97M-V is off by a mean of 0.25 eV (2.1%), which passes the limit of 3% that was set beforehand, as do its trends."], "members": [{"member": "e⁻ + BMe2(hfac) → BMe(hfac)⁺ + CH3 + 2 e⁻", "ωB97M-V": 9.25, "PBE0-D3(BJ)": 9.2, "r²SCAN-D4": 9.1, "B2GP-PLYP-D3(BJ)": 9.2}, {"member": "e⁻ + AlMe2(hfac) → AlMe(hfac)⁺ + CH3 + 2 e⁻", "ωB97M-V": 9.55, "PBE0-D3(BJ)": 9.5, "r²SCAN-D4": 9.41, "B2GP-PLYP-D3(BJ)": 9.48}, {"member": "e⁻ + GaMe2(hfac) → GaMe(hfac)⁺ + CH3 + 2 e⁻", "ωB97M-V": 9.69, "PBE0-D3(BJ)": 9.6, "r²SCAN-D4": 9.54, "B2GP-PLYP-D3(BJ)": 9.63}, {"member": "e⁻ + InMe2(hfac) → InMe(hfac)⁺ + CH3 + 2 e⁻", "ωB97M-V": 9.51, "PBE0-D3(BJ)": 9.39, "r²SCAN-D4": 9.3, "B2GP-PLYP-D3(BJ)": 9.43}], "agreement": {"margin": 0.05, "all methods": {"on_each_member's_sign": {"agree": 4, "disagree": 0}, "on_each_pair's_order": {"agree": 5, "disagree": 0, "too_close_to_tell": 1}}, "PBE0-D3(BJ) against ωB97M-V": {"on_each_member's_sign": {"agree": 4, "disagree": 0}, "on_each_pair's_order": {"agree": 5, "disagree": 0, "too_close_to_tell": 1}, "mean_difference": -0.0775, "mean_absolute_difference_as_percent_of_the_mean_size": 0.8, "mean_absolute_difference_in_changes_between_members_as_percent_of_their_mean_size": 18.4}, "r²SCAN-D4 against ωB97M-V": {"on_each_member's_sign": {"agree": 4, "disagree": 0}, "on_each_pair's_order": {"agree": 5, "disagree": 0, "too_close_to_tell": 1}, "mean_difference": -0.163, "mean_absolute_difference_as_percent_of_the_mean_size": 1.7, "mean_absolute_difference_in_changes_between_members_as_percent_of_their_mean_size": 15.4}, "B2GP-PLYP-D3(BJ) against ωB97M-V": {"on_each_member's_sign": {"agree": 4, "disagree": 0}, "on_each_pair's_order": {"agree": 5, "disagree": 0, "too_close_to_tell": 1}, "mean_difference": -0.065, "mean_absolute_difference_as_percent_of_the_mean_size": 0.7, "mean_absolute_difference_in_changes_between_members_as_percent_of_their_mean_size": 7.4}}}, {"quantity": "the threshold at 0 K of dissociative attachment, with the electron on what remains, in eV", "methods_and_checks": ["A threshold is the least energy that an electron has to bring for the parts at rest, with no barrier or resonance calculated, and a negative one means that the step gives out energy. Single points in PySCF, in a triple-zeta basis with diffuse functions (quadruple zeta for CCSD(T)), on ωB97X-D3(BJ) structures, with a shared spin–orbit shift and, unless the value is vertical, zero-point energy. A member may never have been made. Each ion has the lowest form that any start reached. Other isomers weren't searched for, and may lie lower. Thresholds of attachment aren't checked against measurements."], "members": [{"member": "e⁻ + BMe2(hfac) → BMe(hfac)⁻ + CH3", "ωB97M-V": -0.1, "PBE0-D3(BJ)": -0.11, "r²SCAN-D4": -0.24, "B2GP-PLYP-D3(BJ)": -0.14}, {"member": "e⁻ + AlMe2(hfac) → AlMe(hfac)⁻ + CH3", "note": "The methods disagree on the spin of AlMe(hfac)⁻: the triplet is lower in r²SCAN-D4, by up to 0.03 eV. The relaxed AlMe(hfac)⁻ is taken as the singlet in every method.", "ωB97M-V": 1.18, "PBE0-D3(BJ)": 1.19, "r²SCAN-D4": 1.03, "B2GP-PLYP-D3(BJ)": 1.12}, {"member": "e⁻ + GaMe2(hfac) → GaMe(hfac)⁻ + CH3", "note": "The singlet of GaMe(hfac)⁻ lies too close to its triplet to be sure of its spin.", "ωB97M-V": 1.41, "PBE0-D3(BJ)": 1.23, "r²SCAN-D4": 1.0, "B2GP-PLYP-D3(BJ)": 1.42}, {"member": "e⁻ + InMe2(hfac) → InMe(hfac)⁻ + CH3", "ωB97M-V": 0.52, "PBE0-D3(BJ)": 0.49, "r²SCAN-D4": 0.34, "B2GP-PLYP-D3(BJ)": 0.42}], "agreement": {"margin": 0.05, "all methods": {"on_each_member's_sign": {"agree": 4, "disagree": 0}, "on_each_pair's_order": {"agree": 5, "disagree": 0, "too_close_to_tell": 1}}, "PBE0-D3(BJ) against ωB97M-V": {"on_each_member's_sign": {"agree": 4, "disagree": 0}, "on_each_pair's_order": {"agree": 5, "disagree": 0, "too_close_to_tell": 1}, "mean_difference": -0.0525, "mean_absolute_difference_as_percent_of_the_mean_size": 7.2, "mean_absolute_difference_in_changes_between_members_as_percent_of_their_mean_size": 11.4}, "r²SCAN-D4 against ωB97M-V": {"on_each_member's_sign": {"agree": 4, "disagree": 0}, "on_each_pair's_order": {"agree": 5, "disagree": 0, "too_close_to_tell": 1}, "mean_difference": -0.22, "mean_absolute_difference_as_percent_of_the_mean_size": 27.4, "mean_absolute_difference_in_changes_between_members_as_percent_of_their_mean_size": 16.2}, "B2GP-PLYP-D3(BJ) against ωB97M-V": {"on_each_member's_sign": {"agree": 4, "disagree": 0}, "on_each_pair's_order": {"agree": 6, "disagree": 0}, "mean_difference": -0.0475, "mean_absolute_difference_as_percent_of_the_mean_size": 6.5, "mean_absolute_difference_in_changes_between_members_as_percent_of_their_mean_size": 6.7}}}]}